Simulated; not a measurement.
{"formula": "Ca3ZnIn12", "space_group": "P4/mmm", "property": "Bader charges", "method": {"name": "r²SCAN, with Bader's analysis of the density", "program": "our DFT code", "known_error": "In our tests on over 100 crystals, our DFT code's and VASP's mean charges of an element differed by 0.01 e in the median, and by about 0.3 e at most, in perchlorates, where our DFT code's match a calculation with all the electrons."}, "notes": ["Sites are numbered by element in the order of the structure's list, and are given only where an element's atoms differ by 0.05 e or more.", "A Bader charge is not an oxidation state: in a salt it's usually smaller, and in an alloy it also counts how the atoms share the space.", "Our own script averages the atoms' charges, and gives any maximum of the density on a bond between two like atoms of a non-metal or metalloid to those atoms.", "Electrons between the atoms, as in an electride, count as an atom's unless the density has a maximum there."], "structure": {"cell": {"a": 4.648, "c": 18.664}, "sites": [["Ca", "1a", 0, 0, 0], ["Ca", "2g", 0, 0, 0.2567], ["Zn", "1b", 0, 0, 0.5], ["In", "1c", 0.5, 0.5, 0], ["In", "1d", 0.5, 0.5, 0.5], ["In", "2h", 0.5, 0.5, 0.2476], ["In", "4i", 0, 0.5, 0.1276], ["In", "4i", 0, 0.5, 0.3866]], "relaxed_in": "r²SCAN", "starting_structure": "a calculated one from the Alexandria database"}, "values": {"mean_charges_e": {"Ca": 1.3, "Zn": -0.07, "In": -0.32}, "charges_of_unlike_sites_e": {"In1": -0.39, "In2": -0.08, "In3": -0.46, "In4": -0.44, "In5": -0.17}, "mean_basin_volumes_Å3": {"Ca": 14.6, "Zn": 19.5, "In": 28.3}}, "ground_state": {"method": "r²SCAN", "program": "our DFT code", "energy_above_hull_meV_per_atom": 68, "magnetic_order": "none"}, "run_times": {"this_property": ["Our DFT code, r²SCAN single point with Bader charges (16 atoms, 588 k-points): 17 s on 16 vCPUs (AMD EPYC)."]}}